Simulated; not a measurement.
{"formula": "PdS", "space_group": "P4_2/m", "property": "a calculation that gave no result", "of": {"calculation": "a search for hops in a learned potential", "settings": {"ion": "S", "by": "interstitial"}}, "method": {"name": "a search for hops in a learned potential, for the crystal as relaxed in r²SCAN", "program": "UPET 0.3.1, and the DFT code"}, "caution": "The crystal's structure or ground state is in some doubt; see the notes after the results.", "structure": {"cell": {"a": 6.474, "c": 6.636}, "sites": [["Pd", "2c", 0, 0.5, 0], ["Pd", "2e", 0, 0, 0.25], ["Pd", "4j", 0.4681, 0.2573, 0], ["S", "8k", 0.193, 0.3079, 0.2287]], "relaxed_in": "r²SCAN", "starting_structure": "a measured one from the Crystallography Open Database"}, "ground_state": {"method": "r²SCAN", "program": "dft", "energy_above_hull_meV_per_atom": 0, "magnetic_order": "none"}, "notes_on_the_results": {"notes": ["No barrier is given for interstitial S, since the search in the learned potential failed to reach the saddle of a hop that may decide the barrier, and a second search, in PET-OMat, gave no sound path either. So DFT had no sound path to calculate. The search ran in the learned potential PET-MAD, in a supercell of 64 atoms that repeats every 11.3 Å, with the crystal's lattice held. The interstitial and its saddles were then relaxed again in a cell of 256 atoms (18.3 Å), whose energies are given. The potential has no notion of charge. The interstitial can rest in several forms. Form A is at (0.60, 0.28, 0.00), with 1 Pd at 2.26 Å and 2 S at 2.18 Å (1 atom of Pd has moved 1.5 Å). Form B, which is as low, is a pair of S atoms 1.99 Å apart that share one S site. Form C, which is 0.03 eV lower, is at (0.19, 0.24, 0.44), with 2 Pd at 2.20 to 2.51 Å and 1 S at 2.00 Å. Energies are counted from the interstitial's lowest form. The interstitial's lowest hops are one from form C to form C, of 0.76 Å along c, with its saddle at 0.71 eV; one from form C to form B, in which the interstitial only turns in place, 2 atoms moving by 1.45 and 1.03 Å, at 0.80 eV; one from form C to form B, in which 3 atoms move together, by 2.35, 2.22 and 1.03 Å, at 0.84 eV; one from form C to form B, in which 2 atoms move together, by 3.69 and 1.03 Å, at 1.02 eV in the smaller cell; one from form A to form B, in which 2 atoms move together, by 3.36 and 1.03 Å, at 1.02 eV. A saddle that is given only for the smaller cell couldn't be followed into the larger. Of 40 candidate hops, 7 were followed to a saddle. As the potential relaxes them, without DFT, the hops that it followed to a saddle cross the crystal along c at 0.84 eV, which is at best an upper limit. That figure doesn't count as a value. Halfway along, and roughly relaxed by the potential in the smaller cell, one hop whose saddle wasn't reached lies at 0.32 eV. The search broke down there, so that is no result. Its band had its highest image at 8.14 eV when given up, which is no result either. The search was then repeated with PET-OMat as the potential. As the potential relaxes them, without DFT, the hops that it followed to a saddle cross the crystal along a, or along a like direction in a separate row at 0.73 eV, which fails a check and may be far off. That figure doesn't count as a value. As the potential relaxes it, a form of the interstitial has equivalent places 0.7 Å apart, which the search counts as one. No saddle was sought for the step between them, so if the path needs that step, the barrier may be higher. Halfway along, and roughly relaxed by the potential in the smaller cell, 2 hops whose saddles weren't reached lie at 0.21 eV and 0.57 eV. The search broke down there, so that is no result. Their bands had their highest images at 22.67 eV and 10.12 eV when given up, which is no result either. Every barrier, place, length and energy here, but the perfect crystal's, comes from structures that the learned potential relaxed and DFT didn't. Fixed settings of the search for hops, unless a run says otherwise: BFGS relaxes the defect's forms to 0.015 eV/Å or for 150 steps, whichever comes first. Each hop is first relaxed halfway along, in up to 5 of the roomiest ways past the atoms in between. Only hops that may bear on a barrier, and a few more, get a band, by one of those ways. Another way gets one only if its middle lies below that band's top, so a lower way can be missed. A band starts with 5 to 9 images between its ends, and has springs of 1 eV/Å² and the improved tangent. FIRE moves it to 0.3 eV/Å or for 25 steps, and then, with its top image climbing and looser limits for the others, to 0.04 eV/Å or for 80 steps. A band that passes a resting place is split there. A top image that hasn't settled is then moved on its own, by BFGS. A hop is given up if its ends relax to other places, if over 0.12 eV/Å is left on its top image, or if an atom jumps over 2.2 Å between images. In a larger cell BFGS relaxes each form and saddle to 0.01 eV/Å or for 110 steps, with a saddle kept from moving along its band. Any band still running 120 minutes into the search is stopped, and so is any relaxation at 180 minutes. Within one search, any second potential only recalculates the energies, with no atom moved, and its figures aren't given here.", "The remaining notes are on the crystal's structure and ground state.", "In r²SCAN, a gap as narrow as this crystal's is often half the real one, or less."]}, "run_times": {"this_calculation": ["The learned potential PET-MAD, relaxations and nudged elastic bands for an interstitial's hops, then single points of the smaller cell in PET-OMat (65 atoms, at least 7 paths, minima and saddles relaxed again with 257 atoms): 2.0 h on 16 vCPUs (AMD EPYC).", "The learned potential PET-OMat, relaxations and nudged elastic bands for an interstitial's hops, then single points of the smaller cell in PET-MAD (65 atoms, at least 14 paths, minima and saddles relaxed again with 257 atoms): 37 min on 16 vCPUs (Intel Xeon).", "Together these used 42 vCPU-hours."]}}